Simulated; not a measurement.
{"formula": "LiBaBO3", "space_group": "P2_1/c", "property": "electric field gradients and quadrupole couplings", "method": {"name": "r²SCAN", "program": "dft", "known_error": "In our tests on 74 crystals, 83 quadrupole couplings of various elements lay typically 10% from the measured ones, and within 25% four times in five, though small ones can be far off."}, "notes": ["The gradients are for atoms at rest. Vzz is the tensor's principal value of largest size. A coupling is the size of eQVzz/h, for the isotope's tabulated quadrupole moment Q (Stone, IAEA, INDC(NDS)-0833, 2021). A site's number counts its element's sites in the structure's order.", "The remaining notes are on the crystal's structure and ground state.", "The gap in r²SCAN is typically 20 to 30% too narrow, by our tests."], "structure": {"cell": {"a": 6.479, "b": 7.114, "c": 7.414, "beta": 117.75}, "sites": [["Li", "4e", 0.0957, 0.071, 0.1974], ["Ba", "4e", 0.3239, 0.6394, 0.1644], ["B", "4e", 0.2104, 0.1635, 0.9172], ["O", "4e", 0.0136, 0.1624, 0.7277], ["O", "4e", 0.2566, 0.0054, 0.0381], ["O", "4e", 0.354, 0.1818, 0.4758]], "relaxed_in": "r²SCAN", "starting_structure": "a measured one from the Crystallography Open Database"}, "values": {"sites": {"Li": {"Vzz_1e21_V_per_m2": -0.077, "asymmetry": 0.57, "isotope": "7Li", "quadrupole_coupling_size_MHz": 0.075, "highest_NQR_line_MHz": 0.039}, "Ba": {"Vzz_1e21_V_per_m2": 8.97, "asymmetry": 0.47, "isotope": "137Ba", "quadrupole_coupling_size_MHz": 51.2, "highest_NQR_line_MHz": 26.5}, "B": {"Vzz_1e21_V_per_m2": 2.64, "asymmetry": 0.08, "Vzz_axis": "at 90° to its shortest bond (to O)", "isotope": "11B", "quadrupole_coupling_size_MHz": 2.59, "highest_NQR_line_MHz": 1.3}, "O1": {"Vzz_1e21_V_per_m2": -5.81, "asymmetry": 0.49, "isotope": "17O", "quadrupole_coupling_size_MHz": 3.6, "highest_NQR_line_MHz": 1.03}, "O2": {"Vzz_1e21_V_per_m2": -6.0, "asymmetry": 0.6, "isotope": "17O", "quadrupole_coupling_size_MHz": 3.71, "highest_NQR_line_MHz": 1.05}, "O3": {"Vzz_1e21_V_per_m2": -5.24, "asymmetry": 0.62, "isotope": "17O", "quadrupole_coupling_size_MHz": 3.24, "highest_NQR_line_MHz": 0.914}}}, "ground_state": {"method": "r²SCAN", "program": "dft", "energy_above_hull_meV_per_atom": 0, "magnetic_order": "none"}, "notes_on_the_results": {"notes": ["Among the atoms of B, Vzz lies along 2 different directions.", "By Löwdin's projections, B's p orbital along the axis of Vzz holds 0.59 electrons, and the two across it 0.66 each on average. These counts move charge from anions to cations, so they compare only between sites with like neighbours, and to about 0.03 electron. In our tests an imbalance of under 0.2 electron followed the gradient poorly."]}, "run_times": {"this_property": ["r²SCAN single point with electric field gradients (24 atoms, 120 k-points): 8 s on 16 vCPUs (AMD EPYC).", "r²SCAN single point (24 atoms, 120 k-points): 11 s on 16 vCPUs (AMD EPYC).", "Together these used 5.1 vCPU-minutes."]}}